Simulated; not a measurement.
{"formula": "Rh6Sn5B2", "space_group": "P-62m", "property": "surface energy and work function", "of": {"face": "(0 0 0 1)", "termination": "half a plane of Sn2B, with 3 Rh at 1.38 Å beneath it as cut"}, "method": {"name": "r²SCAN on a slab", "program": "dft", "known_error": "In our r²SCAN tests, work functions were 0.2 eV too low on average and up to 0.7 (37 faces of 16 crystals), and five elements' mean surface energies within 21% of measurement; compounds' are untested."}, "notes": ["The surface stress is rough: in our test on one face of a metal, it went from 0.8 to 1.9 N/m with the mesh and the thickness.", "The cut leaves half of one plane on each side, and a face that ends in a whole plane can have very different values.", "The cut breaks 15.9 Rh–Sn (2.87 Å), 7.9 Rh–B (2.16 Å) and 7.9 Rh–Rh (2.76 Å) bonds per nm², besides 15.9 Sn–Sn (3.44 Å) contacts, for the two new faces together.", "The slab is bare and stoichiometric. A learned potential (PET-OMat) chose its cut and starting positions, from which r²SCAN relaxed it. A reconstruction may have been missed, and no other thickness was tried.", "The values leave out spin–orbit coupling."], "structure": {"cell": {"a": 6.603, "c": 5.582}, "sites": [["Rh", "6i", 0.2523, 0, 0.2471], ["Sn", "2c", "1/3", "2/3", 0], ["Sn", "3g", 0.5971, 0, 0.5], ["B", "1a", 0, 0, 0], ["B", "1b", 0, 0, 0.5]], "relaxed_in": "r²SCAN", "starting_structure": "a measured one from the Crystallography Open Database", "slab": {"atoms": 52, "thickness_A": 11.2, "surface_cell": {"a": 6.6, "b": 11.44, "gamma": 90.0}}}, "values": {"surface_energy_J_per_m2": 1.84, "work_function_eV": 4.51, "tensile_surface_stress_averaged_over_directions_N_per_m": -0.1, "outer_atoms_move_out_from_slab_middle_A": {"Sn": -0.25, "B": -0.19}}, "ground_state": {"method": "r²SCAN", "program": "dft", "energy_above_hull_meV_per_atom": 0, "magnetic_order": "none"}, "notes_on_the_results": {"notes": ["Another cut of this face gives 1.97 J/m², as the mean of its two sides."]}, "run_times": {"this_property": ["The learned potential PET-OMat, first guess at the structure, which DFT may not use (13 atoms): 8 s on 4 vCPUs (AMD EPYC).", "The learned potential PET-OMat, screening and relaxations of candidate slabs, 3 runs (at most 112 atoms): from 48 s (1 face) to 2.1 min (12 faces) on 16 vCPUs, summing to 4.5 min.", "r²SCAN relaxation in a fixed cell, 5 runs (cell with vacuum): from 21 s (26 atoms, 36 k-points, 4 steps) to 3.1 min (104 atoms, 14 k-points, 5 steps) on 16 vCPUs (AMD EPYC), summing to 7.3 min.", "r²SCAN single point, 10 runs: from 12 s (13 atoms, 972 k-points) to 3.1 min (104 atoms, 30 k-points, cell with vacuum) on 16 vCPUs (AMD EPYC), summing to 13 min.", "Together these used 6.6 vCPU-hours.", "These runs were for 5 cuts of its faces together."]}}